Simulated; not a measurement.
{"formula": "Sc3Sb", "space_group": "Pmmn", "property": "electric field gradients and quadrupole couplings", "method": {"name": "r²SCAN", "program": "dft", "known_error": "In our tests on 74 crystals, none a known magnet or with a U, 83 quadrupole couplings lay typically 10% from the measured ones, but small ones can be far off, and in four salts with nearly degenerate d orbitals Fe's Mössbauer splittings were mostly 1.6 to 3 times too large."}, "notes": ["The gradients are for atoms at rest. Vzz is the tensor's principal value of largest size. A coupling is the size of eQVzz/h, for the isotope's tabulated quadrupole moment Q (Stone, IAEA, INDC(NDS)-0833, 2021). A site's number counts its element's sites in the structure's order.", "Spin–orbit coupling is left out, which can move the gradients at and beside Sb. In our tests it moved some heavy elements' by next to nothing, and Bi's in Bi₂Se₃ by over half.", "The gradients are those of the magnetic state, whose order, uneven filling of the orbitals or slight distortion can give a site a gradient or an asymmetry that the structure's symmetry forbids. Where it makes a site's atoms differ, the largest is given. An NQR line leaves out the hyperfine field of that order, which would split it."], "caution": "Some of these results are doubtful; see the notes after them.", "structure": {"origin_choice": 2, "cell": {"a": 5.119, "b": 6.068, "c": 5.785}, "sites": [["Sc", "2a", 0.25, 0.25, 0.1344], ["Sc", "4e", 0.25, 0.0051, 0.6414], ["Sb", "2b", 0.25, 0.75, 0.1584]], "relaxed_in": "r²SCAN", "starting_structure": "a calculated one from the Alexandria database"}, "values": {"sites": {"Sc1": {"Vzz_1e21_V_per_m2": -3.29, "asymmetry": 0.33, "isotope": "45Sc", "quadrupole_coupling_size_MHz": 17.5, "highest_NQR_line_MHz": 3.71}, "Sc2": {"Vzz_1e21_V_per_m2": 0.36, "asymmetry": 0.33, "isotope": "45Sc", "quadrupole_coupling_size_MHz": 1.94, "highest_NQR_line_MHz": 0.41}, "Sb": {"Vzz_1e21_V_per_m2": 5.92, "asymmetry": 0.42, "Vzz_axis": "along c", "isotope": "121Sb", "quadrupole_coupling_size_MHz": 77.7, "highest_NQR_line_MHz": 22.6}}}, "ground_state": {"method": "r²SCAN", "program": "dft", "energy_above_hull_meV_per_atom": 107, "magnetic_order": "antiferromagnetic"}, "notes_on_the_results": {"notes": ["By Löwdin's projections, Sb's p orbital along the axis of Vzz holds 1.30 electrons, and the two across it 1.34 each on average. These counts move charge from anions to cations, so they compare only between sites with like neighbours, and to about 0.03 electron. In our tests an imbalance of under 0.2 electron followed the gradient poorly.", "At Sc1 and Sc2, a coarser mesh of k-points may change the gradient by up to a quarter, or by 0.04 × 10²¹ V/m² where it is small.", "The remaining notes are on the crystal's structure and ground state.", "Another structure of this formula, one built by analogy with a form of Y₃Sb, in space group P4_2/n, lies 63 meV per atom below the crystal.", "DFT often gives a metal weak moments that the real one lacks, so this one's may not be real."]}, "run_times": {"this_property": ["r²SCAN single point with electric field gradients, 2 runs (16 atoms, spin-polarised): 1.7 min (540 k-points) and 2.2 min (240 k-points) on 16 vCPUs.", "r²SCAN single point (16 atoms, 240 k-points, spin-polarised): 67 s on 16 vCPUs (AMD EPYC).", "Together these used 81 vCPU-minutes."]}}